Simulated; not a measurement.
{"about": "The threshold displacement energy is the least kinetic energy that one atom of a crystal has to be given for a defect to be left behind. It decides which ions and electrons damage the crystal in plasma etching, ion implantation and electron microscopy, and it depends strongly on the direction of the kick.", "case": "As, bonded to 4 Al, in AlAs (zinc blende structure), kicked in one direction (about 3° off [1 0 0], 52° from pointing at a bonded neighbour)", "series": ["Displacing As, bonded to 4 Al, in AlAs (zinc blende structure), as the kick's direction (indexed in cubic axes) changes", "Displacing an atom X, bonded to 4 A, in crystals AX of the zinc blende structure, with the kick's direction fixed (about 3° off [1 0 0], 52° from pointing at a bonded neighbour), as the crystal changes"], "method": "Born–Oppenheimer molecular dynamics in r²SCAN, in VASP (plane waves to 300 eV, the PAW files Al, As, one mean-value k-point, no spin, and Gaussian smearing of 0.1 eV), in a cell of 144 atoms at the lattice constants of r²SCAN. One atom of the relaxed crystal is given the kick, and our own velocity Verlet integrator moves the atoms on VASP's forces. Friction on the half of the atoms that lie farthest from the kick stands in for the rest of the crystal. A trajectory ends once every atom is back on a site of its own element, though not necessarily its first one, or once the damage has stopped changing. What is left is then relaxed, and counts as damage if an atom is still out of place and the cell lies over 0.5 eV above the perfect one. The kick is raised in strides of 20%, or more while no atom gets far, and the first stride that leaves damage is halved. Where an atom first went over 1.8 bonds and came back, at under two thirds of the threshold, the kicks 9.5% on either side are tried too. In this direction the damage was watched three times as long as in others, since that of one kick had healed, or seemed to change, after the usual time.", "limits": "The nuclei are classical and start at rest, with no thermal or zero-point motion, which would blur the threshold. The electrons stay in their lowest state without spin, so excited states and doping play no part. The cell as a whole is neutral, though a vacancy and an interstitial in it can take opposite charges. Damage counts as lasting if it's still there at the end, however small the barrier to its healing, so much of it may not survive at room temperature. A stronger kick doesn't always leave more damage, and a narrow window of damage can be missed between the kicks that were tried, or below them.", "tests_of_the_method": "The cell's size, the friction and the rules for ending a trajectory were tested without DFT, on 180 thresholds in eight classical models of Si, diamond, SiC, GaN, CdTe, quartz and MgO, against longer runs in cells of about 4,000 atoms with no friction, and with the damage relaxed in both. Of the thresholds for any damage, 60% were the same and 86% within 20%, but 8% differed by over a factor of 1.5, and those for a vacancy and an interstitial did about as well. In the same models a search in steps of 9.5% found a lower window of damage in a tenth of the cases, a median 30% lower. The PAW files' errors at short range are from two free atoms' energy in r²SCAN, in VASP at 400 eV, less that with all electrons, in PySCF. Of 24 relaxed vacancy–interstitial pairs that were drawn at random (in Al2O3, AlN, GaAs, Ge, MgO, Si3N4, SiC, SiGe, SiO2), and run for 0.5 ps at about 250 K, 24 lasted. ", "lab_check": "In tetrahedral semiconductors this method passed its check against measurements. It sets r²SCAN's least threshold for a vacancy and an interstitial, over 10 to 16 directions, against one study's least threshold for each atom, as measured by irradiation with electrons: Si in Si, 10.4 against 12.9 eV (−19%, Loferski and Rappaport, Phys. Rev. 111, 432 (1958)); Ge in Ge, 9.52 against 14.5 eV (−34%, Loferski and Rappaport, Phys. Rev. 111, 432 (1958)); C in diamond, 31.1 against 35 eV (−11%, Phys. Rev. B 14, 3690 (1976)); C in SiC (3C), 18 against 21 eV (−14%, Limoge, C. R. Physique 9, 370 (2008)); As in GaAs, 10.4 against 10 eV (+4%, Barry et al., IEEE Trans. Nucl. Sci. 37, 1726 (1990)); P in InP, 10.4 against 8 eV (+30%, Massarani and Bourgoin, Phys. Rev. B 34, 2470 (1986)); Ga in GaN, 23.7 against 19 eV (+25%, IEEE Trans. Nucl. Sci. (2002)). The median error is 19%, against a pass mark of 25%. Of the 13 pairs whose measured values differ by a factor of 1.5 or more, 11 are in the right order, against a mark of 80%, and the error in their log ratios is 32% of those ratios' size, against a mark of 50%. Our rule for an empty site was changed after InP's first results had been seen. That is 7 of the 14 atoms that were planned, and the rest were left out for their cost and their little use in chips. Indium in InP wasn't among them, as its two measurements disagree (3 to 4 eV, and 6.7), but our 10.4 eV is at least 55% over both, and with 6.7 the pairs' order would just miss its mark. Our damage may be among any element and has to last only a picosecond or less, whereas a measurement is put down to one element, and sees only defects that last far longer.", "crystal_in_r²SCAN": {"name": "AlAs (zinc blende structure)", "axes_in_which_directions_are_indexed_Å": {"a": [5.676, 0.0, 0.0], "b": [0.0, 5.676, 0.0], "c": [0.0, 0.0, 5.676]}, "volume_per_atom_Å³": 22.86, "masses_Da": {"Al": 26.98, "As": 74.92}, "shortest_distance_between_the_supercell's_images_Å": 16.5, "the_struck_atom's_bonds_Å": {"Al": [2.46, 2.46, 2.46, 2.46]}, "the_struck_atom's_Bader_charge": -1.98, "mean_Bader_charges": {"Al": 1.98, "As": -1.98}}, "direction": {"name": "about 3° off [1 0 0], 52° from pointing at a bonded neighbour", "unit_vector": [0.999, 0.005, -0.052], "atoms_near_its_line": [{"element": "Al", "ahead_Å": 1.34, "aside_Å": 2.06}, {"element": "Al", "ahead_Å": 1.5, "aside_Å": 1.95}, {"element": "Al", "ahead_Å": 4.18, "aside_Å": 2.15}, {"element": "Al", "ahead_Å": 4.32, "aside_Å": 1.87}]}, "threshold_displacement_energy_in_r²SCAN": {"for_any_lasting_damage": {"eV": 13.7, "between_eV": [13.1, 14.3]}, "for_a_vacancy_and_an_interstitial": {"eV": 13.7, "between_eV": [13.1, 14.3]}, "about": "Each is the middle of the two kicks that it lies between. The second needs an empty site: one that is left over when as many sites as possible are each given an atom of their own, within 0.8 of their shortest bond, or 0.65 for an atom of another element that has a nearer site. The second is usually sought up to three times the first, or 153 eV. The first also counts switched bonds and swapped atoms, if they cost over 0.5 eV. Either counts damage among any of the crystal's elements, and not only the struck one."}, "kicks_tried_in_r²SCAN": [{"kick_eV": 6.91, "outcome": "no damage: the crystal healed", "farthest_move_of_the_struck_atom_Å": 1.64, "most_kinetic_energy_of_another_atom_eV": 0.6, "fs": 176, "steps": 41, "drift_in_energy_as_percent_of_the_kick": 0.3}, {"kick_eV": 8.29, "outcome": "no damage: the crystal healed", "farthest_move_of_the_struck_atom_Å": 1.92, "most_kinetic_energy_of_another_atom_eV": 0.8, "fs": 201, "steps": 49, "drift_in_energy_as_percent_of_the_kick": 0.3}, {"kick_eV": 9.95, "outcome": "no damage: the crystal healed", "farthest_move_of_the_struck_atom_Å": 2.58, "most_kinetic_energy_of_another_atom_eV": 1.0, "fs": 349, "steps": 81, "drift_in_energy_as_percent_of_the_kick": 0.2}, {"kick_eV": 11.9, "outcome": "no damage: the crystal healed", "farthest_move_of_the_struck_atom_Å": 3.12, "most_kinetic_energy_of_another_atom_eV": 1.0, "fs": 341, "steps": 83, "drift_in_energy_as_percent_of_the_kick": 0.5}, {"kick_eV": 13.1, "outcome": "no damage: the crystal healed", "farthest_move_of_the_struck_atom_Å": 3.61, "most_kinetic_energy_of_another_atom_eV": 1.4, "fs": 619, "steps": 146, "drift_in_energy_as_percent_of_the_kick": -0.6}, {"kick_eV": 14.3, "outcome": "damage (empty sites: 1 As; atoms between sites or sharing one: 2 As)", "farthest_move_of_the_struck_atom_Å": 5.35, "most_kinetic_energy_of_another_atom_eV": 0.8, "stored_energy_eV": 7.83, "fs": 1289, "steps": 278, "drift_in_energy_as_percent_of_the_kick": 0.4}], "course_of_the_weakest_damaging_kick_in_r²SCAN": {"kick_eV": 14.3, "columns": ["fs", "the struck atom's distance from its site, Å", "its kinetic energy, eV", "the cell's potential energy, eV"], "rows": [[6.74, 0.41, 13.43, 0.86], [8.65, 0.52, 12.93, 1.33], [12.6, 0.74, 11.73, 2.39], [18.92, 1.07, 9.82, 3.78], [28.3, 1.51, 7.65, 5.23], [41.85, 2.07, 5.64, 7.44], [60.67, 2.73, 3.93, 8.99], [90.57, 3.46, 1.35, 10.69], [134.4, 4.0, 0.23, 11.22], [202.58, 4.45, 0.14, 11.42], [299.97, 4.48, 0.09, 10.36], [450.93, 5.12, 0.22, 9.94], [674.94, 4.8, 0.02, 9.84], [1010.95, 5.11, 0.05, 9.13]], "highest_potential_energy": {"eV": 12.15, "as_percent_of_the_kick": 85, "fs": 231.8, "the_struck_atom's_distance_from_its_site_Å": 4.53}, "most_kinetic_energy_of_another_atom": {"element": "Al", "eV": 0.75, "fs": 28.3}, "closest_approaches_Å": {"Al–Al": 2.65, "Al–As": 2.1, "As–As": 2.26}, "error_of_the_PAW_files_for_two_free_atoms_that_close_as_percent_of_the_kick": "No two atoms came within the range that was tested."}, "what_it_leaves_in_r²SCAN": {"kick_eV": 14.3, "the_struck_atom_ends": "sharing a site of As with an atom of As, 4.9 Å from its start", "empty_sites": [{"element": "As", "from_the_struck_atom's_site_Å": 0.0}], "atoms_out_of_place": 2, "those_atoms": [{"atom": "the struck As (number 1)", "moved_Å": 4.92, "nearest_site": "As", "from_that_site_Å": 1.27, "from_the_nearest_empty_site_or_its_periodic_image_Å": 4.92, "shares_that_site_with_number": 27, "neighbours_Å": [["Al", 2.32], ["As", 2.44], ["Al", 2.52], ["Al", 2.52]]}, {"atom": "another As (number 27)", "moved_Å": 1.28, "nearest_site": "As", "from_that_site_Å": 1.28, "from_the_nearest_empty_site_or_its_periodic_image_Å": 6.61, "shares_that_site_with_number": 1, "neighbours_Å": [["Al", 2.32], ["As", 2.44], ["Al", 2.5], ["Al", 2.51]]}], "atoms_that_took_a_like_atom's_site": 0, "stored_energy_eV": 7.83, "stored_as_percent_of_the_kick": 55}, "energies_by_method": {"about": "Single points in VASP, without spin, on the r²SCAN structures from the kick of 14.3 eV, each less the perfect cell's energy in the same method. They show how far the methods agree on the energies behind the threshold, and aren't thresholds themselves.", "potential_energy_of_its_highest_frame": {"r²SCAN": {"eV": 12.15}, "PBEsol": {"eV": 10.73, "percent_over_r²SCAN": -11.7}, "RPBE": {"eV": 11.29, "percent_over_r²SCAN": -7.0}, "HSE06": {"eV": 11.99, "percent_over_r²SCAN": -1.3}, "with_other_settings": {"r²SCAN on four k-points": {"eV": 12.12, "percent_over_r²SCAN": -0.3}}, "the_methods_agree_on_its_sign": true}, "energy_stored_in_the_relaxed_damage": {"r²SCAN": {"eV": 7.83}, "PBEsol": {"eV": 6.7, "percent_over_r²SCAN": -14.4}, "RPBE": {"eV": 7.17, "percent_over_r²SCAN": -8.4}, "HSE06": {"eV": 7.71, "percent_over_r²SCAN": -1.4}, "with_other_settings": {"r²SCAN on four k-points": {"eV": 7.76, "percent_over_r²SCAN": -0.9}}, "the_methods_agree_on_its_sign": true}, "spin": "In r²SCAN, a start from parallel moments on the atoms around the damage finds no lower state with spin."}, "projectiles_from_r²SCAN's_threshold_for_any_damage": {"about": "The least energy with which each could hand a free atom of this element 13.7 eV, in one head-on collision. These aren't a real ion's thresholds: it loses energy on its way in and pushes on several atoms at once, but in a compound can hand on more by way of another element's atom.", "ions_eV": {"H": 261.0, "He": 71.1, "B": 31.1, "F": 21.2, "Ar": 15.1, "As": 13.7, "Xe": 14.8}, "electron_keV": 349.0}, "structures": {"about": "Lengths are in Å, positions are Cartesian, and atoms are counted from 0.", "primitive_cell": {"symbols": ["Al", "As"], "cell": [[0.0, 2.8381, 2.8381], [2.8381, 0.0, 2.8381], [2.8381, 2.8381, 0.0]], "positions": [[0.0, 0.0, 0.0], [1.4191, 1.4191, 1.4191]]}, "struck_atom_of_the_primitive_cell": 1, "supercell_in_primitive_vectors": [[-5, 2, 2], [-2, 5, -1], [2, 1, -5]], "struck_atom_of_the_supercell": {"number": 1, "starts_at": [15.61, -9.933, -1.419]}, "supercell_after_the_kick_of_14.3_eV": {"symbols": ["Al", "As", "Al", "As", "Al", "As", "Al", "As", "Al", "As", "Al", "As", "Al", "As", "Al", "As", "Al", "As", "Al", "As", "Al", "As", "Al", "As", "Al", "As", "Al", "As", "Al", "As", "Al", "As", "Al", "As", "Al", "As", "Al", "As", "Al", "As", "Al", "As", "Al", "As", "Al", "As", "Al", "As", "Al", "As", "Al", "As", "Al", "As", "Al", "As", "Al", "As", "Al", "As", "Al", "As", "Al", "As", "Al", "As", "Al", "As", "Al", "As", "Al", "As", "Al", "As", "Al", "As", "Al", "As", "Al", "As", "Al", "As", "Al", "As", "Al", "As", "Al", "As", "Al", "As", "Al", "As", "Al", "As", "Al", "As", "Al", "As", "Al", "As", "Al", "As", "Al", "As", "Al", "As", "Al", "As", "Al", "As", "Al", "As", "Al", "As", "Al", "As", "Al", "As", "Al", "As", "Al", "As", "Al", "As", "Al", "As", "Al", "As", "Al", "As", "Al", "As", "Al", "As", "Al", "As", "Al", "As", "Al", "As", "Al", "As", "Al", "As"], "cell": [[11.3525, -8.5144, -8.5144], [11.3525, -8.5144, 8.5144], [-11.3525, -8.5144, 8.5144]], "positions": [[14.38, -11.29, -2.67], [20.43, -9.56, -2.29], [14.19, -14.2, 0.02], [15.62, -12.73, 1.36], [14.15, -17.02, 2.87], [15.6, -15.58, 4.24], [17.03, -14.17, 2.81], [18.46, -12.77, 4.23], [14.17, -19.87, 5.7], [15.59, -18.44, 7.1], [8.52, -8.52, -5.66], [9.94, -7.13, -4.22], [8.5, -11.34, -2.83], [9.93, -9.93, -1.42], [11.37, -8.54, -2.83], [12.8, -7.11, -1.43], [8.51, -14.18, -0.01], [9.93, -12.74, 1.38], [11.35, -11.35, -0.03], [12.79, -9.96, 1.41], [8.53, -17.02, 2.88], [9.98, -15.53, 4.23], [11.35, -14.12, 2.81], [12.79, -12.74, 4.24], [14.23, -11.35, 2.84], [15.66, -9.92, 4.23], [8.3, -20.12, 5.46], [10.81, -18.07, 7.95], [11.32, -17.02, 5.73], [12.82, -15.52, 7.06], [14.23, -14.12, 5.67], [15.65, -12.73, 7.08], [8.49, -22.73, 8.51], [9.92, -21.37, 9.97], [5.65, -8.5, -2.85], [7.08, -7.1, -1.43], [2.89, -14.25, 0.01], [4.28, -12.8, 1.44], [5.66, -11.36, 0.0], [7.08, -9.94, 1.41], [8.49, -8.53, -0.02], [9.94, -7.13, 1.38], [2.86, -17.05, 2.85], [4.27, -15.63, 4.29], [5.71, -14.21, 2.85], [7.1, -12.76, 4.26], [8.5, -11.35, 2.82], [9.93, -9.94, 4.24], [11.35, -8.51, 2.83], [12.78, -7.12, 4.25], [5.82, -16.98, 5.61], [7.06, -15.54, 7.16], [8.52, -14.18, 5.67], [9.93, -12.77, 7.1], [11.34, -11.36, 5.66], [12.75, -9.93, 7.06], [5.53, -19.78, 8.32], [7.06, -18.47, 9.8], [8.58, -17.05, 8.47], [9.9, -15.54, 9.97], [0.24, -11.59, 0.23], [1.58, -9.97, 1.58], [2.8, -8.5, 0.0], [4.24, -7.08, 1.42], [5.66, -5.68, -0.01], [7.09, -4.28, 1.4], [0.0, -14.24, 2.88], [1.42, -12.79, 4.28], [2.95, -11.39, 2.95], [4.32, -9.92, 4.33], [5.66, -8.52, 2.82], [7.1, -7.12, 4.24], [2.86, -14.17, 5.69], [4.23, -12.71, 7.11], [5.72, -11.34, 5.72], [7.13, -9.93, 7.14], [8.52, -8.53, 5.67], [9.93, -7.11, 7.1], [2.78, -16.96, 8.6], [4.3, -15.6, 9.93], [5.65, -14.1, 8.51], [7.09, -12.73, 9.96], [8.55, -11.35, 8.55], [9.98, -9.94, 9.98], [5.74, -17.04, 11.31], [7.12, -15.6, 12.76], [0.01, -5.67, 0.01], [1.43, -4.24, 1.43], [2.81, -2.84, -0.04], [4.21, -1.41, 1.35], [-2.87, -11.35, 2.77], [-1.44, -9.94, 4.21], [-0.01, -8.51, 2.8], [1.4, -7.1, 4.26], [2.82, -5.67, 2.86], [4.25, -4.25, 4.29], [-2.85, -14.2, 5.67], [-1.41, -12.79, 7.09], [-0.02, -11.35, 5.65], [1.37, -9.93, 7.09], [2.81, -8.53, 5.68], [4.23, -7.12, 7.1], [5.64, -5.75, 5.66], [7.0, -4.32, 7.09], [0.01, -14.19, 8.52], [1.41, -12.77, 9.94], [2.8, -11.32, 8.52], [4.22, -9.92, 9.95], [5.66, -8.52, 8.53], [7.09, -7.11, 9.94], [2.83, -14.19, 11.35], [4.25, -12.77, 12.77], [5.65, -11.34, 11.36], [7.08, -9.93, 12.78], [2.86, -17.05, 14.18], [4.3, -15.64, 15.6], [0.01, -0.01, 0.01], [1.43, 1.4, 1.44], [-2.82, -5.61, 2.87], [-1.4, -4.21, 4.3], [0.07, -2.83, 2.9], [1.53, -1.43, 4.36], [-5.63, -11.33, 5.67], [-4.21, -9.93, 7.09], [-2.81, -8.5, 5.66], [-1.4, -7.07, 7.09], [0.04, -5.65, 5.68], [1.48, -4.22, 7.11], [-2.83, -11.36, 8.52], [-1.43, -9.94, 9.96], [-0.02, -8.5, 8.53], [1.4, -7.09, 9.95], [-2.84, -14.25, 11.31], [-1.4, -12.87, 12.72], [-0.01, -11.35, 11.38], [1.39, -9.94, 12.81], [0.01, -14.24, 14.2], [1.48, -12.87, 15.61], [-5.67, -5.69, 5.66], [-4.27, -4.26, 7.09], [-5.64, -8.53, 8.51], [-4.23, -7.11, 9.94], [-5.8, -11.41, 11.23], [-4.41, -10.01, 12.61]]}}, "run_times": ["r²SCAN relaxation of the crystal's own cell in VASP (2 atoms): 82 s on 16 vCPUs (AMD EPYC).", "r²SCAN relaxation in VASP (144 atoms): 233 s on 32 vCPUs (Intel Xeon).", "a leg of a r²SCAN trajectory in VASP, 10 runs (144 atoms): 464 to 3,638 s each on 32 vCPUs (AMD EPYC, Intel Xeon).", "r²SCAN relaxation after a trajectory, in VASP (144 atoms): 266 s on 32 vCPUs (AMD EPYC).", "single points in VASP (r²SCAN, PBEsol, RPBE), 3 runs (144 atoms): 100 to 139 s each on 32 vCPUs (AMD EPYC, Intel Xeon).", "single point in VASP (r²SCAN), 4 runs (144 atoms): 137 to 321 s each on 32 vCPUs (AMD EPYC, Intel Xeon).", "single points in VASP (r²SCAN, HSE06), 3 runs (144 atoms): 1,118 to 2,026 s each on 32 vCPUs (AMD EPYC, Intel Xeon).", "r²SCAN single point in VASP, with Bader's charges by critic2 (144 atoms): 220 s on 32 vCPUs (AMD EPYC)."]}